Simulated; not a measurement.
{"formula": "KH", "space_group": "Fm-3m", "property": "relaxed structure and ground state", "method": {"name": "r²SCAN+D4", "program": "dft", "in_general": "The crystal is relaxed with density functional theory in a plane-wave PAW code, using r²SCAN+D4, with spin. That is r²SCAN, a meta-GGA functional, with the D4 correction for dispersion forces. DFT starts from a learned potential's guess (PET-MAD or PET-OMat) where that lies near the starting structure, and from the starting structure too where the guess goes far. A few collinear magnetic orders are tried wherever a moment survives, and the relaxation keeps the starting symmetry unless such an order lowers it. All this is at 0 K, for perfectly ordered crystals, without zero-point energy, spin–orbit coupling or a Hubbard U. D4 adds an attraction between pairs of atoms, whose strength goes by their elements, their numbers of neighbours and their estimated charges, and a term for triples. For many elements the pairs' strength can change abruptly with the number of neighbours, which put steps of up to 40 meV per atom in the energies of their measured crystals as we scaled the cells. Such steps turned up with Be, Na, Mg, K, Ca, Cr, Mn, Fe, Co, Ni, Rb, Sr, Tc, Ru, Pd, In, Sn, Cs, Ba, Eu, Re, Os, Tl and Pb, though seldom with some of them. Smaller ones, of up to about 7 meV per atom, also turned up with some of the other elements, most often Mo and W."}, "notes": ["The dispersion term of r²SCAN+D4 can change abruptly with an atom's number of neighbours. As we scaled measured crystals' cells, this put steps of up to 12 meV per atom in the energies of some with K. We didn't check this crystal or its elements' references for such a step. One could make its cell and energy wrong."], "structure": {"cell": {"a": 5.628}, "sites": [["K", "4a", 0, 0, 0], ["H", "4b", 0.5, 0.5, 0.5]], "relaxed_in": "r²SCAN+D4", "starting_structure": "a measured one from the Crystallography Open Database", "before_relaxation": {"space_group": "Fm-3m", "cell": {"a": 5.7}, "sites": [["K", "4a", 0, 0, 0], ["H", "4b", 0.5, 0.5, 0.5]]}}, "values": {"volume_Å3_per_atom": 22.29, "density_g_per_cm3": 1.49, "formation_energy_eV_per_atom": -0.319, "band_gap_eV": 3.88, "least_direct_gap_eV": 3.88, "magnetic_order": "none"}, "measured": ["Measured at an unlisted temperature: a = 5.700 Å (Wyckoff, Crystal Structures, volume 1, 1963; COD 9008653). The relaxed volume is 3.7% smaller."], "notes_on_the_results": {"notes": ["Relaxed KH: space group Fm-3m, 2 atoms in the primitive cell, 22.29 Å³ per atom, 1.49 g/cm³", "Neighbours: K has 6 H at 2.81 Å [KH₆ octahedron]. H has 6 K at 2.81 Å. The shortest K–K distance is 3.98 Å.", "Formation energy: −0.319 eV per atom, from bcc K (space group Im-3m) and H₂ molecules.", "Magnetism: no moments survive from a start with parallel spins.", "Band gap (r²SCAN+D4): 3.88 eV, direct, at L."]}, "run_times": {"this_calculation": ["r²SCAN+D4 single point (2 atoms, 6×6×6 k-mesh, spin-polarised): 3 s on 4 vCPUs (AMD EPYC).", "r²SCAN+D4 relaxation, 2 runs (2 atoms): 3 s (6×6×6 k-mesh, 4 steps) and 3 s (1,024 k-points, 2 steps) on 4 vCPUs (AMD EPYC).", "r²SCAN+D4 single point with band energies, 3 runs (2 atoms, 6×6×6 k-mesh): from 2 s (bands at 13 k-points) to 5 s (bands at 68 k-points) on 4 vCPUs, summing to 11 s.", "Together these used 80 vCPU-seconds."]}}